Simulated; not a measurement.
{"title": "First ligand exchange, on hydroxylated monoclinic ZrO₂(001), with 7.5 bridging OH per nm²: Ta(NtBu)(NEt₂)₃ binds at O–H and loses NEt₂ as HNEt₂", "sort": "first ligand exchange", "process": "Steps of this sort occur in a precursor's half-cycle of atomic layer deposition. These molecules and this surface are one of many combinations that were calculated for comparison, and need not be a working process.", "equation": "O–H* + Ta(NtBu)(NEt₂)₃ → O–Ta(NtBu)(NEt₂)₂* + HNEt₂", "notation": "A star marks what is bound to the surface. NtBu is tert-butylimido and NEt₂ is diethylamido.", "surface": "hydroxylated monoclinic ZrO₂(001), with 7.5 bridging OH per nm²", "molecules": ["Ta(NtBu)(NEt₂)₃, (tert-butylimido)tris(diethylamido)tantalum (TBTDET)", "HNEt₂, diethylamine"], "series": [{"series": "on several surfaces: Ta(NtBu)(NEt₂)₃ binds at X–H and loses NEt₂ as HNEt₂", "what_changes": "the surface", "here": "hydroxylated monoclinic ZrO₂(001), with 7.5 bridging OH per nm²"}, {"series": "on hydroxylated monoclinic ZrO₂(001), with 7.5 bridging OH per nm²: Ta(NtBu)(NEt₂)₃ loses one NEt₂ after another, the first as it arrives from the gas", "what_changes": "the number of ligands already lost", "here": 0}], "method": {"slab": "The slab was cut from the bulk crystal, with 4 trilayers, of which the lowest is held. Water was split on it, at places that were sought with the learned potential PET-MAD and ranked in r²SCAN+rVV10. Its back has the same ending, which is held too. The cell has r²SCAN+rVV10's own lattice constants. For this record DFT relaxed all but the 36 held atoms of the slab's 120 (Zr₃₂H₁₆O₇₂), in a periodic cell of 10.26 by 10.46 Å at 90° (1.07 nm²) that is 32.5 Å high.", "dft": "Plane-wave PAW DFT in our DFT code, with a cutoff of 540 eV (around which the plane waves fade out), the Γ point alone, Gaussian smearing of 0.01 eV and a dipole correction. Each gas is one molecule in a box, at the same cutoff. Structures were converged on r²SCAN+rVV10's own forces, to 0.03 eV/Å unless a doubt says otherwise, by our optimiser, in which a learned potential only chooses the next point. Each energy is then a single point with a search for lower electronic states, magnetic ones included. The values in HSE06-D3(BJ), rev-vdW-DF2, RPBE and ωB97M-V are such single points on r²SCAN+rVV10's structures, and not those methods' own minima or saddles. RPBE has no dispersion term, so can put a state that dispersion binds, as it does a large adsorbed molecule, far too high.", "search": "Paths were searched with the potential PET-MAD (PET-MAD-S 1.6, learned from r²SCAN without spin), with D3(BJ) added. From 28 choices of reacting atoms it relaxed 316 poses with the bonds half made, tried to climb from 35 of them to saddles, and drove the bonds from 20 other starts, and found 32 paths, repeats included. The choices were of these sorts: at an OH bonded to two Zr, with that group's own hydrogen; at an OH bonded to two Zr, with the proton of a neighbour, an OH bonded to two Zr; at an O atom bonded to two Zr, with the proton of a neighbour, an OH bonded to two Zr; at an OH bonded to two Zr, with that group's own hydrogen, from a start that also touches an OH bonded to two Zr; at an OH bonded to two Zr, with that group's own hydrogen, from a start that also touches an O atom bonded to two Zr. A second learned potential made 188 further searches for saddles and relaxed 200 poses of the adsorbed gas. 3 of the lowest paths were then tried in DFT. The record gives one that runs downhill from the gas if there is one, and otherwise the lowest, preferring those without side reactions. Each saddle has a negative curvature in DFT, and was followed down on both sides. A lower path, or another reaction altogether, may exist. Any barrier between the gas and the path's start wasn't searched for in DFT.", "zero_point_terms": "They are harmonic, from the vibrations of 18 atoms at and around the reacting bonds, with all the others held. Each is for r²SCAN+rVV10's own states, and needn't suit a method whose value is between others. None is given for a value whose free molecule isn't wholly among those atoms.", "warnings": "The optimiser's points go through the program's interface for dynamics, which can warn of a trajectory's energy whenever the search jumps to an unrelated structure. A real change of electronic state at a given structure shows against its single point, and is then listed as a doubt."}, "known_errors": ["This sort of step missed our check against measurements. Against 4 measured apparent activation energies, of silanes with silica's OH and of water with Al–CH₃, with zero-point terms added, r²SCAN+rVV10 was off by 0.27 eV on average (31% of their mean size), and too low in 2. On the same structures the error was 0.26 eV (30%) in HSE06-D3(BJ), 0.28 eV (33%) in rev-vdW-DF2, 0.48 eV (56%) in RPBE. Of 5 differences over 0.3 eV between those cases, r²SCAN+rVV10 had the right sign in 3, and was off by 0.45 eV (55%) on average. One reference was measured in supercritical CO₂, and one is our slope through two measured rates. No barrier of a metal precursor, or on a nitride, was checked. As a rough test of energies, one molecule's ligand exchanges in r²SCAN+rVV10 released this share of a whole cycle's measured heat, which includes the film's condensation: 72% for Al₂O₃.", "In 97 random steps of this kind, searched with one potential, a second search with twice the tries found a path more than 0.1 eV lower, or one with no barrier, in 16, where barriers averaged 0.9 eV. Three slower ones hadn't ended, and neither search can find a mechanism that wasn't among its routes.", "On our structures, mostly of non-metals, VASP's single points repeated 133 of r²SCAN+rVV10's barriers to 0.008 eV on average (1% of their mean size), and 159 reaction energies to 0.012 eV (1%). A finer k-mesh moved such values by under 0.01 eV on average (under 1%), and by 0.17 eV at most.", "Energies are electronic ones, extrapolated to no smearing, with no zero-point, thermal or entropy terms and no spin–orbit coupling. They hold for this slab and coverage, and the slab's size wasn't varied for this case."], "doubts": ["Some of these results are doubtful; see the notes after them."], "reacting_bonds": {"site_and_mechanism": "at an OH bonded to two Zr, with the proton of a neighbour, an OH bonded to two Zr", "bonds_to_form": ["H110–N138", "Ta121–O114"], "bonds_to_break": ["O103–H110"], "bonds_free_to_break_or_stay": ["Ta121–N138"]}, "outcome": "One saddle was found on the path. The path's largest rise is from the path's end to the products apart.", "values": [{"quantity": "barrier", "definition": "The energy of the saddle less that of the adsorbed complex. The path itself starts 0.11 eV above the latter, and no barrier between those two was calculated.", "eV": {"r²SCAN+rVV10": 0.44, "HSE06-D3(BJ)": 0.43, "rev-vdW-DF2": 0.52, "RPBE": 1.08, "ωB97M-V": 0.38}, "agreement": "The slab's 4 methods with dispersion span 0.14 eV, or 32% of r²SCAN+rVV10's value.", "zero_point_term_to_add_eV": {"r²SCAN+rVV10": -0.02}}, {"quantity": "saddle's energy from the gas", "definition": "The energy of the saddle less that of the reactants apart. It's negative where the saddle lies below the gas's level.", "eV": {"r²SCAN+rVV10": -1.21, "HSE06-D3(BJ)": -1.44, "rev-vdW-DF2": -0.87, "RPBE": 2.16, "ωB97M-V": -1.38}, "agreement": "The slab's 4 methods with dispersion agree on the sign, and span 0.57 eV, or 47% of r²SCAN+rVV10's value. RPBE, without dispersion, has the opposite sign to r²SCAN+rVV10."}, {"quantity": "reverse barrier", "definition": "The energy of the saddle less that of the path's end.", "eV": {"r²SCAN+rVV10": 0.66, "HSE06-D3(BJ)": 0.62, "rev-vdW-DF2": 0.65, "RPBE": 0.65, "ωB97M-V": 0.7}, "agreement": "The slab's 4 methods with dispersion span 0.08 eV, or 12% of r²SCAN+rVV10's value.", "zero_point_term_to_add_eV": {"r²SCAN+rVV10": -0.11}}, {"quantity": "largest rise", "definition": "Each method's own largest rise from one state to a later one, between the reactants and the products, among the states that it calculated. In r²SCAN+rVV10 it's from the path's end to the products apart.", "eV": {"r²SCAN+rVV10": 0.91, "HSE06-D3(BJ)": 0.77, "rev-vdW-DF2": 0.68, "RPBE": 2.16, "ωB97M-V": 1.09}, "agreement": "The slab's 4 methods with dispersion span 0.41 eV, or 45% of r²SCAN+rVV10's value."}, {"quantity": "adsorption energy", "definition": "The energy of the adsorbed complex less that of the reactants apart. It's negative where the gas binds, before it reacts. Only places near the reacting sites were searched.", "eV": {"r²SCAN+rVV10": -1.66, "HSE06-D3(BJ)": -1.88, "rev-vdW-DF2": -1.38, "RPBE": 1.08, "ωB97M-V": -1.76}, "agreement": "The slab's 4 methods with dispersion agree on the sign, and span 0.50 eV, or 30% of r²SCAN+rVV10's value. RPBE, without dispersion, has the opposite sign to r²SCAN+rVV10."}, {"quantity": "reaction energy", "definition": "The energy of the products apart less that of the reactants apart. It's negative where the step releases energy. The surface after was relaxed from this path's end, and may not be in its lowest form.", "eV": {"r²SCAN+rVV10": -0.96, "HSE06-D3(BJ)": -1.29, "rev-vdW-DF2": -0.84, "RPBE": 0.29, "ωB97M-V": -1.0}, "agreement": "The slab's 4 methods with dispersion agree on the sign, and span 0.45 eV, or 47% of r²SCAN+rVV10's value. RPBE, without dispersion, has the opposite sign to r²SCAN+rVV10."}, {"quantity": "reaction energy to the lowest product found", "definition": "The same equation's energy, to the lowest product of a separate search over sites and conformers, which a learned potential proposed and DFT relaxed. No path to that product was calculated. This case's series take this value. Its route or site, before it relaxed: at an OH bonded to two Zr, with that group's own hydrogen. In it O103 is bonded to Zr94, Zr99 and Ta121; Ta121 is bonded to N126, N138, N168, O103, O114 and O105. It's the lower of the two in r²SCAN+rVV10, but in RPBE the product of the plain reaction energy lies lower.", "eV": {"r²SCAN+rVV10": -2.57, "HSE06-D3(BJ)": -2.78, "rev-vdW-DF2": -2.1, "RPBE": 0.43, "ωB97M-V": -2.84}, "agreement": "The slab's 4 methods with dispersion agree on the sign, and span 0.74 eV, or 29% of r²SCAN+rVV10's value. RPBE, without dispersion, has the opposite sign to r²SCAN+rVV10."}, {"quantity": "reaction energy before anything leaves", "definition": "The energy of the path's end less that of the reactants apart.", "eV": {"r²SCAN+rVV10": -1.87, "HSE06-D3(BJ)": -2.06, "rev-vdW-DF2": -1.52, "RPBE": 1.51, "ωB97M-V": -2.09}, "agreement": "The slab's 4 methods with dispersion agree on the sign, and span 0.57 eV, or 30% of r²SCAN+rVV10's value. RPBE, without dispersion, has the opposite sign to r²SCAN+rVV10."}, {"quantity": "desorption energy of what leaves", "definition": "The energy of the products apart less that of the path's end. It includes the surface's relaxation afterwards, and no barrier to it was searched for.", "eV": {"r²SCAN+rVV10": 0.91, "HSE06-D3(BJ)": 0.77, "rev-vdW-DF2": 0.68, "RPBE": -1.22, "ωB97M-V": 1.09}, "agreement": "The slab's 4 methods with dispersion agree on the sign, and span 0.41 eV, or 45% of r²SCAN+rVV10's value. RPBE, without dispersion, has the opposite sign to r²SCAN+rVV10."}], "notes": ["Where two minima follow each other on the path, the saddle between them wasn't located. They can differ in conformation or in bonding.", "No rate is given, since the barrier or the vibrations that were calculated don't support one."], "states": {"about": "All of these are r²SCAN+rVV10's, unless a key names another method. An atom's number is its place in the cell, and a bonded neighbour is any atom within about 1.3 times the sum of the covalent radii, which at a saddle can be a mere contact. Energies count from the surface before the step, with any arriving gas far away. An imaginary wavenumber is from DFT's curvature along a direction that the optimiser's model gave, so its size is a lower limit. Stiff vibrations are the harmonic ones above 1300 cm⁻¹, of the atoms around the reacting bonds alone. A slab's gap and edges are those of the whole thin slab at its k-points, surface states and underside included, so they aren't the material's own. Where a molecule has no bound empty level, its LUMO is a state of its box. The dipole is the whole cell's, and is positive where its positive end is on top.", "in_order": [{"state": "the surface before the step", "is": "a minimum", "lengths_Å": {"O103–H110": 0.97}, "stiff_vibrations_per_cm": [3577, 3840], "bonded_neighbours_Å": {"O103": "H110 0.97, Zr99 2.17, Zr94 2.20", "H110": "O103 0.97", "O114": "H117 0.96, Zr97 2.16, Zr94 2.22"}, "bader_charges_e": {"O103": -1.32, "H110": 0.62, "O114": -1.28}, "gap_eV": {"r²SCAN+rVV10": 4.4, "HSE06-D3(BJ)": 5.53}, "band_edges_from_the_vacuum_eV": {"r²SCAN+rVV10": {"highest_filled": -7.1, "lowest_empty": -2.69}, "HSE06-D3(BJ)": {"highest_filled": -7.85, "lowest_empty": -2.32}}, "dipole_e_Å": -0.02}, {"state": "the arriving gas", "is": "a molecule of TaC₁₆H₃₉N₄", "lengths_Å": {"Ta121–N138": 1.98}, "bonded_neighbours_Å": {"Ta121": "N126 1.78, N138 1.98, N153 2.00, N168 2.02", "N138": "C137 1.46, C139 1.46, Ta121 1.98"}, "bader_charges_e": {"Ta121": 2.5, "N138": -1.24}, "homo_lumo_gap_eV": {"r²SCAN+rVV10": 4.31, "HSE06-D3(BJ)": 4.84}}, {"state": "the adsorbed complex", "is": "a minimum off the path, the lowest that was found with the gas whole, which may lie at another site", "energy_eV": -1.66, "lengths_Å": {"Ta121–N138": 1.98, "N168–H117": 1.8, "H177–Zr98": 2.73}, "bonded_neighbours_Å": {"Zr98": "O108 1.97, O91 2.07, O85 2.08, O113 2.17, O101 2.19, O82 2.22", "H117": "O114 1.00", "Ta121": "N126 1.77, N138 1.98, N153 1.99, N168 2.07", "N138": "C139 1.46, C137 1.46, Ta121 1.98", "N168": "C169 1.47, C167 1.47, Ta121 2.07", "H177": "C169 1.11"}, "bader_charges_e": {"Zr98": 2.65, "H117": 0.61, "Ta121": 2.49, "N138": -1.23, "N168": -1.24, "H177": -0.07, "sum over the atoms from the gas": 0.06}, "gap_eV": {"r²SCAN+rVV10": 2.84, "HSE06-D3(BJ)": 3.75}, "dipole_e_Å": 0.2}, {"state": "the path's start", "is": "a minimum", "energy_eV": -1.55, "lengths_Å": {"H110–N138": 3.64, "Ta121–O114": 3.85, "O103–H110": 0.98, "Ta121–N138": 2.0}}, {"state": "intermediate 1", "is": "a minimum", "energy_eV": -1.43, "lengths_Å": {"H110–N138": 3.07, "Ta121–O114": 3.6, "O103–H110": 0.98, "Ta121–N138": 2.03}}, {"state": "the saddle", "is": "a saddle", "energy_eV": -1.21, "lengths_Å": {"H110–N138": 1.72, "Ta121–O114": 2.75, "O103–H110": 1.03, "Ta121–N138": 2.12}, "angles_deg": {"O103–H110–N138": 166, "Ta121–N138–H110": 114, "N138–Ta121–O114": 74}, "imaginary_wavenumber_per_cm": 24, "bonded_neighbours_Å": {"O103": "H110 1.03, Zr94 2.14, Zr99 2.17", "H110": "O103 1.03", "O114": "H117 0.97, Zr97 2.19, Zr94 2.32", "Ta121": "N126 1.78, N168 1.99, N153 2.02, N138 2.12", "N138": "C137 1.47, C139 1.47, Ta121 2.12"}, "bader_charges_e": {"O103": -1.32, "H110": 0.61, "O114": -1.29, "Ta121": 2.54, "N138": -1.23}, "gap_eV": {"r²SCAN+rVV10": 2.44, "HSE06-D3(BJ)": 3.33}, "dipole_e_Å": 0.32}, {"state": "the path's end", "is": "a minimum", "energy_eV": -1.87, "lengths_Å": {"H110–N138": 1.03, "Ta121–O114": 2.26, "O103–H110": 1.91, "Ta121–N138": 2.31}, "bonded_neighbours_Å": {"O103": "Zr94 1.99, Zr99 2.06", "H110": "N138 1.03", "O114": "H117 0.97, Zr97 2.24, Zr94 2.70, Ta121 2.26", "Ta121": "N126 1.77, N153 2.01, N168 2.02, N138 2.31, O114 2.26", "N138": "H110 1.03, C139 1.48, C137 1.49, Ta121 2.31"}, "bader_charges_e": {"O103": -1.3, "H110": 0.46, "O114": -1.31, "Ta121": 2.55, "N138": -1.14}, "gap_eV": {"r²SCAN+rVV10": 2.73, "HSE06-D3(BJ)": 3.64}, "dipole_e_Å": 0.51, "other_bonds_since_the_reactants": "Zr94–O114 parted"}, {"state": "the surface after the step", "is": "a minimum", "lengths_Å": {"Ta121–O114": 2.0}, "stiff_vibrations_per_cm": [1372, 2415], "bonded_neighbours_Å": {"O103": "Zr94 1.95, Zr99 2.06", "O114": "H117 1.03, Ta121 2.00, Zr97 2.23", "Ta121": "N126 1.77, N168 1.97, N153 1.98, O114 2.00"}, "bader_charges_e": {"O103": -1.28, "O114": -1.33, "Ta121": 2.54}, "gap_eV": {"r²SCAN+rVV10": 3.03, "HSE06-D3(BJ)": 3.97}, "band_edges_from_the_vacuum_eV": {"r²SCAN+rVV10": {"highest_filled": -5.14, "lowest_empty": -2.1}, "HSE06-D3(BJ)": {"highest_filled": -5.73, "lowest_empty": -1.76}}, "dipole_e_Å": 0.33, "other_bonds_since_the_reactants": "Zr94–O114 parted"}, {"state": "the leaving gas", "is": "a molecule of C₄H₁₁N", "lengths_Å": {"H110–N138": 1.02}, "bonded_neighbours_Å": {"H110": "N138 1.02", "N138": "H110 1.02, C139 1.46, C137 1.46"}, "bader_charges_e": {"H110": 0.33, "N138": -1.04}, "homo_lumo_gap_eV": {"r²SCAN+rVV10": 5.15, "HSE06-D3(BJ)": 5.58}}]}, "structures": {"about": "Positions in Å of the reacting groups and the atoms that hold them, with the vacuum along +z. The slab is periodic in its plane, so two bonded atoms may be printed a cell apart. The minima and saddles are r²SCAN+rVV10's.", "the path's start": "Zr94 1.72 2.77 15.60; Zr97 3.80 5.45 15.87; Zr99 -1.32 5.45 15.85; O103 0.52 4.46 16.37; H110 1.15 5.07 16.81; O114 2.98 3.84 17.04; H117 3.22 3.36 17.85; Ta121 3.40 3.66 20.86; C122 5.46 7.00 21.53; C123 5.46 6.07 20.31; C124 4.99 6.87 19.08; C125 6.87 5.53 20.07; N126 4.55 4.98 20.53; H127 4.45 7.35 21.74; H128 6.11 7.86 21.37; H129 5.82 6.46 22.41; H130 5.66 7.71 18.87; H131 3.97 7.23 19.24; H132 4.99 6.20 18.22; H133 6.89 4.86 19.21; H134 7.21 4.98 20.95; H135 7.57 6.35 19.88; C136 0.78 6.56 20.82; C137 1.18 5.54 19.76; N138 1.56 4.25 20.33; C139 0.42 3.35 20.50; C140 0.06 2.61 19.22; H141 1.62 6.76 21.48; H142 -0.05 6.20 21.43; H143 0.47 7.50 20.35; H144 2.00 5.92 19.16; H145 0.34 5.39 19.06; H146 -0.45 3.92 20.86; H147 0.63 2.62 21.30; H148 -0.02 3.33 18.40; H149 -0.89 2.07 19.33; H150 0.84 1.90 18.94; C151 3.77 -0.21 20.80; C152 3.12 0.91 20.00; N153 3.95 2.09 19.75; C154 5.16 1.82 18.99; C155 6.41 1.62 19.84; H156 3.04 -1.00 21.00; H157 4.15 0.16 21.76; H158 4.60 -0.65 20.25; H159 2.22 1.24 20.54; H160 2.75 0.52 19.05; H161 5.00 0.91 18.38; H162 5.34 2.65 18.29; H163 6.28 0.84 20.59; H164 7.25 1.35 19.19; H165 6.65 2.56 20.36; C166 5.70 2.64 23.88; C167 4.58 3.66 23.74; N168 3.54 3.24 22.81; C169 2.54 2.37 23.42; C170 1.45 3.14 24.16; H171 6.45 2.97 24.60; H172 6.19 2.49 22.91; H173 5.32 1.67 24.21; H174 4.99 4.61 23.38; H175 4.14 3.87 24.72; H176 2.07 1.73 22.65; H177 3.03 1.66 24.11; H178 0.72 2.46 24.61; H179 1.87 3.75 24.95; H180 0.92 3.80 23.46", "the saddle": "Zr94 1.69 2.82 15.63; Zr97 3.79 5.47 15.88; Zr99 -1.27 5.43 15.88; O103 0.49 4.35 16.53; H110 0.82 4.49 17.50; O114 3.03 3.89 17.19; H117 3.67 3.18 17.32; Ta121 2.85 3.94 19.94; C122 5.12 6.91 21.42; C123 5.15 6.19 20.06; C124 4.95 7.24 18.97; C125 6.53 5.53 19.89; N126 4.10 5.21 19.99; H127 4.14 7.36 21.60; H128 5.87 7.71 21.44; H129 5.35 6.22 22.23; H130 5.71 8.02 19.02; H131 3.96 7.69 19.09; H132 5.02 6.78 17.98; H133 6.57 4.93 18.99; H134 6.74 4.89 20.75; H135 7.31 6.29 19.82; C136 0.30 6.58 20.65; C137 0.69 6.06 19.28; N138 0.98 4.62 19.20; C139 -0.21 3.83 19.56; C140 -0.12 2.40 19.04; H141 1.10 6.38 21.38; H142 -0.62 6.12 21.03; H143 0.14 7.66 20.61; H144 1.56 6.59 18.90; H145 -0.14 6.29 18.57; H146 -1.10 4.31 19.14; H147 -0.37 3.80 20.65; H148 -0.16 2.36 17.95; H149 -0.92 1.78 19.44; H150 0.83 1.91 19.30; C151 3.83 0.06 20.97; C152 3.11 0.95 19.96; N153 3.79 2.19 19.59; C154 5.07 1.98 18.94; C155 6.29 1.85 19.86; H156 3.15 -0.73 21.30; H157 4.16 0.63 21.84; H158 4.70 -0.43 20.53; H159 2.15 1.20 20.41; H160 2.89 0.37 19.06; H161 5.01 1.06 18.32; H162 5.28 2.81 18.26; H163 6.22 1.00 20.53; H164 7.18 1.75 19.24; H165 6.38 2.76 20.46; C166 4.46 3.57 23.28; C167 3.21 4.37 22.96; N168 2.41 3.79 21.87; C169 1.44 2.82 22.35; C170 0.33 3.40 23.23; H171 5.02 4.03 24.10; H172 5.11 3.52 22.40; H173 4.21 2.55 23.57; H174 3.48 5.39 22.68; H175 2.59 4.46 23.86; H176 0.96 2.33 21.50; H177 1.95 2.01 22.91; H178 -0.43 2.64 23.41; H179 0.70 3.73 24.20; H180 -0.14 4.25 22.74", "the path's end": "Zr94 1.58 2.88 15.61; Zr97 3.80 5.50 15.91; Zr99 -1.21 5.40 15.84; O103 0.49 4.36 16.35; H110 1.18 4.92 18.05; O114 3.16 4.02 17.47; H117 3.62 3.17 17.38; Ta121 3.19 4.13 19.73; C122 5.31 7.08 21.50; C123 5.37 6.45 20.10; C124 5.17 7.56 19.06; C125 6.74 5.79 19.92; N126 4.33 5.47 19.95; H127 4.33 7.54 21.67; H128 6.07 7.86 21.59; H129 5.49 6.33 22.27; H130 5.99 8.29 19.10; H131 4.23 8.07 19.25; H132 5.16 7.13 18.05; H133 6.86 5.36 18.92; H134 6.88 5.00 20.66; H135 7.53 6.54 20.04; C136 0.66 6.74 20.84; C137 0.83 6.41 19.37; N138 1.14 4.99 19.08; C139 0.03 4.09 19.50; C140 0.23 2.68 18.98; H141 1.56 6.50 21.41; H142 -0.19 6.21 21.29; H143 0.47 7.81 20.94; H144 1.64 7.00 18.94; H145 -0.09 6.67 18.82; H146 -0.92 4.50 19.13; H147 0.00 4.10 20.58; H148 -0.02 2.60 17.92; H149 -0.40 1.97 19.53; H150 1.26 2.31 19.06; C151 4.29 0.47 21.15; C152 3.73 1.15 19.89; N153 4.29 2.46 19.59; C154 5.64 2.43 19.03; C155 6.78 2.16 20.02; H156 3.62 -0.35 21.45; H157 4.36 1.18 21.97; H158 5.27 0.04 20.98; H159 2.65 1.25 20.01; H160 3.86 0.49 19.03; H161 5.68 1.67 18.24; H162 5.83 3.39 18.55; H163 6.92 1.10 20.21; H164 7.70 2.56 19.61; H165 6.57 2.66 20.97; C166 4.08 3.95 23.54; C167 3.01 4.68 22.74; N168 2.50 3.90 21.61; C169 1.68 2.77 22.06; C170 0.55 3.11 23.03; H171 4.47 4.59 24.34; H172 4.91 3.67 22.89; H173 3.70 3.04 24.01; H174 3.43 5.60 22.34; H175 2.19 4.97 23.40; H176 1.25 2.28 21.19; H177 2.32 2.01 22.54; H178 -0.11 2.25 23.13; H179 0.92 3.36 24.02; H180 -0.04 3.95 22.67"}, "notes_on_the_results": {"doubts": ["Another proposed path, which might be lower, came to nothing in DFT. The path has a hump, at which no saddle was found.", "In the saddle the molecule comes within 2.2 Å of its periodic image, so the values are those of a crowded layer.", "This path's product lies 1.6 eV above the lowest that was found in r²SCAN+rVV10, so the rise to it is this path's alone, and the step's may be far lower."]}, "run_times": ["search for the step's paths with the learned potential PET-MAD and D3(BJ) (180 atoms): 13,579 s on 16 vCPUs (AMD EPYC).", "first guesses at the step's saddles with the learned potential PET-MAD and D3(BJ) (180 atoms): 1,813 s on 16 vCPUs (AMD EPYC).", "searches for saddles and their ends with a learned potential, and not DFT, 3 runs (180 atoms): 51 to 326 s each on one shared H100.", "turning groups about their bonds, with no energies: 4 s on 4 vCPUs (Intel Xeon).", "relaxations with a learned potential, and not DFT, 2 runs (164 to 180 atoms): 42 to 76 s each on one shared H100.", "checks of the proposed structures with the learned potential PET-MAD and D3(BJ), 2 runs (180 atoms): 230 to 796 s each on 8 vCPUs (AMD EPYC).", "r²SCAN+rVV10 relaxation in our DFT code, with the learned potential PET-MAD choosing the steps, 10 runs (120 to 180 atoms): 61 to 318 s each on 16 vCPUs (AMD EPYC, Intel Xeon).", "r²SCAN+rVV10 single point in our DFT code, with a search for lower electronic states, 14 runs (120 to 180 atoms): 123 to 550 s each on 16 vCPUs (AMD EPYC, AMD EPYC 9755, Intel Xeon, Intel Xeon 6975P-C).", "r²SCAN+rVV10 relaxation of a molecule in our DFT code, with the learned potential PET-MAD choosing the steps (60 atoms): 102 s on 16 vCPUs (AMD EPYC).", "r²SCAN+rVV10 single point of a molecule in our DFT code, with a search for lower electronic states (60 atoms): 69 s on 16 vCPUs (AMD EPYC).", "r²SCAN+rVV10 search for saddles and their ends in our DFT code, with the learned potential PET-MAD choosing the steps (180 atoms): 8,142 s on 16 vCPUs (Intel Xeon).", "search for the lowest product with the learned potential PET-MAD and D3(BJ) (180 atoms): 1,189 s on 16 vCPUs (AMD EPYC).", "r²SCAN+rVV10 relaxation of a molecule in our DFT code, with the learned potential PET-MAD choosing the steps, 2 runs (16 atoms): 21 to 28 s each on 8 vCPUs (AMD EPYC).", "r²SCAN+rVV10 single point of a molecule in our DFT code, with a search for lower electronic states, 2 runs (16 atoms): 25 to 30 s each on 8 vCPUs (AMD EPYC).", "rev-vdW-DF2 single point in our DFT code, with a search for lower electronic states, 2 runs (120 to 164 atoms): 59 to 86 s each on 16 vCPUs (AMD EPYC).", "RPBE single point in our DFT code, with a search for lower electronic states, 2 runs (120 to 164 atoms): 43 to 57 s each on 16 vCPUs (AMD EPYC).", "HSE06-D3(BJ) single point in our DFT code, with a search for lower electronic states (164 atoms): 20 s on one H100.", "ωB97M-V single point in our DFT code, with a search for lower electronic states (164 atoms): 49 s on one H100.", "rev-vdW-DF2 single point of a molecule in our DFT code, with a search for lower electronic states (60 atoms): 58 s on 16 vCPUs (AMD EPYC).", "RPBE single point of a molecule in our DFT code, with a search for lower electronic states (60 atoms): 29 s on 16 vCPUs (AMD EPYC).", "HSE06-D3(BJ) single point of a molecule in our DFT code, with a search for lower electronic states (60 atoms): 14 s on one H200.", "ωB97M-V single point of a molecule in our DFT code, with a search for lower electronic states (60 atoms): 56 s on one H200.", "rev-vdW-DF2 single point of a molecule in our DFT code, with a search for lower electronic states (16 atoms): 18 s on 8 vCPUs (AMD EPYC).", "RPBE single point of a molecule in our DFT code, with a search for lower electronic states (16 atoms): 11 s on 8 vCPUs (AMD EPYC).", "HSE06-D3(BJ) single point of a molecule in our DFT code, with a search for lower electronic states (16 atoms): 38 s on 8 vCPUs (AMD EPYC).", "ωB97M-V single point of a molecule in our DFT code, with a search for lower electronic states (16 atoms): 138 s on 8 vCPUs (Intel Xeon).", "HSE06-D3(BJ) single point in our DFT code, with a search for lower electronic states (120 atoms): 18 s on one H200.", "ωB97M-V single point in our DFT code, with a search for lower electronic states (120 atoms): 41 s on one H200.", "rev-vdW-DF2 single points on 4 structures in our DFT code, with a search for lower electronic states (180 atoms): 203 s on 16 vCPUs (AMD EPYC).", "RPBE single points on 4 structures in our DFT code, with a search for lower electronic states (180 atoms): 191 s on 16 vCPUs (AMD EPYC).", "HSE06-D3(BJ) single points on 4 structures in our DFT code, with a search for lower electronic states (180 atoms): 96 s on one H100.", "ωB97M-V single points on 4 structures in our DFT code, with a search for lower electronic states (180 atoms): 189 s on one H100.", "r²SCAN+rVV10 force constants by finite differences in our DFT code, 6 runs (60 to 180 atoms): 523 to 3,607 s each on 16 vCPUs (AMD EPYC, Intel Xeon).", "r²SCAN+rVV10 force constants by finite differences in our DFT code (16 atoms): 178 s on 8 vCPUs (AMD EPYC)."]}